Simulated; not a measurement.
{"formula": "Pd3RhO6", "space_group": "Cmmm", "property": "electric field gradients and quadrupole couplings", "method": {"name": "r²SCAN", "program": "dft", "known_error": "In our tests on 74 crystals, none a known magnet or with a U, 83 quadrupole couplings lay typically 10% from the measured ones, but small ones can be far off, and in four salts with nearly degenerate d orbitals Fe's Mössbauer splittings were mostly 1.6 to 3 times too large."}, "notes": ["The gradients are for atoms at rest. Vzz is the tensor's principal value of largest size. A coupling is the size of eQVzz/h, for the isotope's tabulated quadrupole moment Q (Stone, IAEA, INDC(NDS)-0833, 2021). A site's number counts its element's sites in the structure's order.", "The gradients are those of the magnetic state, whose order, uneven filling of the orbitals or slight distortion can give a site a gradient or an asymmetry that the structure's symmetry forbids. Where it makes a site's atoms differ, the largest is given. An NQR line leaves out the hyperfine field of that order, which would split it.", "The remaining notes are on the crystal's structure and ground state.", "Without a U, r²SCAN can turn an insulating oxide or halide with moments into a metal.", "r²SCAN can give a metal moments that are too large, or that the real one lacks, and can choose the wrong order."], "caution": "Some of these results are doubtful; see the notes after them.", "values": {"sites": {"Pd1": {"Vzz_1e21_V_per_m2": null}, "Pd2": {"Vzz_1e21_V_per_m2": null}, "Rh": {"Vzz_1e21_V_per_m2": -5.25, "asymmetry": 0.6}, "O1": {"Vzz_1e21_V_per_m2": -4.02, "asymmetry": 0.44, "Vzz_axis": "along c", "isotope": "17O", "quadrupole_coupling_size_MHz": 2.49, "highest_NQR_line_MHz": 0.721}, "O2": {"Vzz_1e21_V_per_m2": -7.52, "asymmetry": 0.0, "Vzz_axis": "at 69° to its shortest bond (to Pd)", "isotope": "17O", "quadrupole_coupling_size_MHz": 4.66, "highest_NQR_line_MHz": 1.4}}}, "structure": {"cell": {"a": 7.316, "b": 10.004, "c": 3.08}, "sites": [["Pd", "2a", 0, 0, 0], ["Pd", "4f", 0.25, 0.25, 0.5], ["Rh", "2b", 0.5, 0, 0], ["O", "4j", 0, 0.3651, 0.5], ["O", "8p", 0.2046, 0.1261, 0]], "relaxed_in": "r²SCAN", "starting_structure": "a calculated one from the Alexandria database"}, "ground_state": {"method": "r²SCAN", "program": "dft", "energy_above_hull_meV_per_atom": 101, "magnetic_order": "antiferromagnetic"}, "notes_on_the_results": {"notes": ["In 10²¹ V/m², Vzz comes out as −3.76 (asymmetry 0.68) at Pd1 and +1.89 (asymmetry 0.00) at Pd2. That isn't given as a value, since it's what is left of large parts that cancel, on which our codes have disagreed.", "By Löwdin's projections, O1's p orbital along the axis of Vzz holds 1.65 electrons, and the two across it 1.58 each on average; O2's p orbital along the axis of Vzz holds 1.74 electrons, and the two across it 1.56 each on average. These counts move charge from anions to cations, so they compare only between sites with like neighbours, and to about 0.03 electron. In our tests an imbalance of under 0.2 electron followed the gradient poorly.", "At Rh, a coarser mesh of k-points may change the gradient by up to a quarter, or by 0.04 × 10²¹ V/m² where it is small.", "The remaining notes are on the crystal's structure and ground state.", "The ground state leaves out spin–orbit coupling, which is strong on Rh, and can change or remove the moments, and with them the order and any gap."]}, "run_times": {"this_property": ["r²SCAN single point with electric field gradients, 2 runs (20 atoms, spin-polarised): 2.7 min (392 k-points) and 3.8 min (972 k-points) on 16 vCPUs (Intel Xeon).", "r²SCAN single point (20 atoms, 392 k-points, spin-polarised): 99 s on 16 vCPUs (Intel Xeon).", "Together these used 2.2 vCPU-hours."]}}